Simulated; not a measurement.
{"formula": "Cu2MgGaS4", "space_group": "I-42m", "property": "orbital make-up of the electronic states", "method": {"name": "r²SCAN, with Löwdin's projections of the states", "program": "our DFT code", "known_error": "In our tests on 61 crystals, our DFT code and VASP agreed within 0.05 eV on a centre and 1 point on a share nine times in ten, but another choice of orbitals often changes a share by 10 to 60% of itself, and typically moves a centre by 0.1 eV, or by 0.3 for an early metal's d and 0.7 for a metal's p."}, "notes": ["Our DFT code projects the states on free atoms' orbitals, made orthogonal by Löwdin's method, and our own script averages over energy, so counts and shares are approximate.", "A shell's centre is the mean energy of the middle 80% of its filled states, over all its element's atoms, and its marks are the means around their 10% and 90% points. Its count includes its share of the bonds, so a formally empty shell has one too.", "Energies are from the Fermi level, and states are counted down to −12 eV, or −17 for Ga 4s, Ga 4p and S 3p. A shell may have gaps between its marks, so its centre is a mean and needn't be a level. Weight in a distant band can pull a mark far out, and the centre too.", "Densities of states are of both spins, and are converged to about 5%, except beside narrow peaks and in dips. Those at the Fermi level are averaged over about 0.1 eV, so beside a steep edge they take in its tail.", "The rest of the states lies in shells that aren't named, such as most elements' outer s, or in no orbital, as between the atoms. Most metals' empty p shells aren't projected on, so their neighbours' counts and shares take in part of that weight."], "caution": "The crystal's structure or ground state is in some doubt; see the notes after the results.", "values": {"filled_shells": {"Cu 3d": {"electrons_per_atom": 9.6, "centre_eV": -1.98, "lower_mark_eV": -3.7, "upper_mark_eV": -0.6}, "Ga 4s": {"electrons_per_atom": 1.0, "centre_eV": -8.3, "lower_mark_eV": -13.9, "upper_mark_eV": -4.6}, "Ga 4p": {"electrons_per_atom": 1.7, "centre_eV": null, "lower_mark_eV": null, "upper_mark_eV": -1.9}, "S 3p": {"electrons_per_atom": 4.9, "centre_eV": -3.31, "lower_mark_eV": -5.4, "upper_mark_eV": -0.7}}, "states_at_the_fermi_level_per_eV_per_atom": 0.62, "mean_states_per_eV_per_atom_in_ranges_from_the_fermi_level": {"−1.5 to 0 eV": 0.91, "−0.3 to 0 eV": 0.8, "0 to 0.3 eV": 0.38, "0 to 1.5 eV": 0.083}, "shares_at_the_fermi_level_percent": {"S 3p": 51, "Cu 3d": 45, "Ga 4p": 1, "the rest": 3}, "states_at_the_fermi_level_per_eV_per_atom_of_its_element": {"Cu 3d": 1.12, "Ga 4s": 0.004, "Ga 4p": 0.034, "S 3p": 0.63}}, "structure": {"cell": {"a": 5.381, "c": 10.672}, "sites": [["Cu", "4d", 0, 0.5, 0.25], ["Mg", "2a", 0, 0, 0], ["Ga", "2b", 0, 0, 0.5], ["S", "8i", 0.2379, 0.2379, 0.3692]], "relaxed_in": "r²SCAN", "starting_structure": "a calculated one from the Alexandria database"}, "ground_state": {"method": "r²SCAN", "program": "our DFT code", "energy_above_hull_meV_per_atom": 46, "magnetic_order": "ferromagnetic", "kind_of_order_is_decided_in_this_method": false}, "notes_on_the_results": {"notes": ["Part of Ga 4p lies far down, among the s bands, which pull its lower mark down to −13.1 eV, and can pull its centre too, which comes out at −6.82 eV, so neither is given as a value.", "Within 1.5 eV of the Fermi level the density of states, per eV and atom and averaged over about 0.1 eV, is highest (1.16) at the lower end of that range. Within 1.5 eV of the Fermi level it is lowest (0.000) at the upper end of that range.", "The remaining notes are on the crystal's structure and ground state.", "The magnetic order is undecided, since the lowest states are too close to rank with confidence. DFT often gives a metal weak moments that the real one lacks, so this one's may not be real."]}, "run_times": {"this_property": ["Our DFT code, r²SCAN single point with density of states, 2 runs (8 atoms, 14×14×14 k-mesh for the density of states, spin-polarised): 66 s (11×11×11 k-mesh) and 68 s (8×8×8 k-mesh) on 16 vCPUs (AMD EPYC)."]}}